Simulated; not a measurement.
{"series": "A free film of ZrO2, 6 layers of cations thick, with 4 in each, at its crystal's own lattice, doped with 1 × (2 Dy for Zr and 1 O vacancy) in the cell", "what_changes": "the phase and its face", "about": "These values are gathered from the members' own records, and the series may have further members that aren't given here. A pair of members is compared in the methods that have both. The methods disagree on it if two put it in opposite orders, each by more than any stated margin, and it's otherwise too close to tell if one is within that margin. Signs are counted likewise. A percentage is null where the mean size is within the margin. Agreement between methods doesn't show that they're right.", "quantities": [{"quantity": "the segregation energy from the middle to the top layer, in eV for each atom of the first-named dopant", "methods_and_checks": ["Single points, in VASP unless another code is named, on r²SCAN+rVV10 structures that the learned potential PET-MAD searched, at 0 K with static nuclei. One-shot HSE06 is HSE06's energy and levels on r²SCAN+rVV10's orbitals, without self-consistency. Each member is in the lowest form that was found to keep its phase and its dopants' depth, and their sites in those needn't be alike. r²SCAN+rVV10's segregation energies, against 4 estimated from annealed surfaces (Y in ZrO2 and Al2O3, Ca in MgO and Mg in Al2O3): 143% off on average (our mark is 50%), and 3 are too large in size; 4 of 4 have the right sign. This missed our marks. Their trends across dopants, and the solution energies, are unchecked. A search with twice the effort, from another seed, found a lower form, by over 0.05 eV a cell, in 3 of 35 of the dopants' depths that keep their phase."], "members": [{"member": "monoclinic (P2₁/c), (-111)", "note": "Its record lists doubts. With the dopants in the second layer, the O vacancy has ended at or partly at the top face, so the values there include its own segregation.", "r²SCAN+rVV10": -0.974, "r²SCAN": -0.96, "PBEsol": -0.921, "LDA": -0.951, "one-shot HSE06": -0.969}, {"member": "monoclinic (P2₁/c), (001)", "note": "The film leaves its phase with the dopants in the middle, so no value here counts from that. The undoped film may have such a lower form too, whether or not its own record has found one, so this doesn't show that the dopants cause it."}, {"member": "polar orthorhombic (Pca2₁), (001), with 2 × (OH⁻ added on the polarisation's positive face and H⁺ added on its negative one)", "note": "Its record lists doubts. With the dopants in the middle, the bonds of a face's layer change by 0.49 Å, though the film passes our mark, so the values that count from it include that rearrangement. Its top is the polarisation's negative face.", "r²SCAN+rVV10": -0.277, "r²SCAN": -0.2, "PBEsol": -0.218, "LDA": -0.355, "one-shot HSE06": -0.189}, {"member": "polar orthorhombic (Pca2₁), (100)", "note": "Its record lists doubts. With the dopants in the middle, the bonds of a face's layer change by 0.34 Å, though the film passes our mark, so the values that count from it include that rearrangement.", "r²SCAN+rVV10": -0.411, "r²SCAN": -0.358, "PBEsol": -0.362, "LDA": -0.458, "one-shot HSE06": -0.345}, {"member": "tetragonal (P4₂/nmc), (101)", "note": "Its record lists doubts.", "r²SCAN+rVV10": -0.511, "r²SCAN": -0.505, "PBEsol": -0.432, "LDA": -0.422, "one-shot HSE06": -0.504}], "agreement": {"margin": 0.03, "all methods": {"on_each_member's_sign": {"agree": 4, "disagree": 0}, "on_each_pair's_order": {"agree": 5, "disagree": 1}}, "r²SCAN against r²SCAN+rVV10": {"on_each_member's_sign": {"agree": 4, "disagree": 0}, "on_each_pair's_order": {"agree": 6, "disagree": 0}, "mean_difference": 0.0375, "mean_absolute_difference_as_percent_of_the_mean_size": 6.9, "mean_absolute_difference_in_changes_between_members_as_percent_of_their_mean_size": 11.5}, "PBEsol against r²SCAN+rVV10": {"on_each_member's_sign": {"agree": 4, "disagree": 0}, "on_each_pair's_order": {"agree": 6, "disagree": 0}, "mean_difference": 0.06, "mean_absolute_difference_as_percent_of_the_mean_size": 11.0, "mean_absolute_difference_in_changes_between_members_as_percent_of_their_mean_size": 4.4}, "LDA against r²SCAN+rVV10": {"on_each_member's_sign": {"agree": 4, "disagree": 0}, "on_each_pair's_order": {"agree": 5, "disagree": 1}, "mean_difference": -0.00325, "mean_absolute_difference_as_percent_of_the_mean_size": 10.9, "mean_absolute_difference_in_changes_between_members_as_percent_of_their_mean_size": 26.1}, "one-shot HSE06 against r²SCAN+rVV10": {"on_each_member's_sign": {"agree": 4, "disagree": 0}, "on_each_pair's_order": {"agree": 6, "disagree": 0}, "mean_difference": 0.0415, "mean_absolute_difference_as_percent_of_the_mean_size": 7.6, "mean_absolute_difference_in_changes_between_members_as_percent_of_their_mean_size": 14.1}}}, {"quantity": "the segregation energy from the middle to the second layer, in eV for each atom of the first-named dopant", "methods_and_checks": ["Single points, in VASP unless another code is named, on r²SCAN+rVV10 structures that the learned potential PET-MAD searched, at 0 K with static nuclei. One-shot HSE06 is HSE06's energy and levels on r²SCAN+rVV10's orbitals, without self-consistency. Each member is in the lowest form that was found to keep its phase and its dopants' depth, and their sites in those needn't be alike. r²SCAN+rVV10's segregation energies, against 4 estimated from annealed surfaces (Y in ZrO2 and Al2O3, Ca in MgO and Mg in Al2O3): 143% off on average (our mark is 50%), and 3 are too large in size; 4 of 4 have the right sign. This missed our marks. Their trends across dopants, and the solution energies, are unchecked. A search with twice the effort, from another seed, found a lower form, by over 0.05 eV a cell, in 3 of 35 of the dopants' depths that keep their phase."], "members": [{"member": "monoclinic (P2₁/c), (-111)", "note": "Its record lists doubts. With the dopants in the second layer, the O vacancy has ended at or partly at the top face, so the values there include its own segregation.", "r²SCAN+rVV10": -0.55, "r²SCAN": -0.504, "PBEsol": -0.514, "LDA": -0.613, "one-shot HSE06": -0.508}, {"member": "monoclinic (P2₁/c), (001)", "note": "The film leaves its phase with the dopants in the middle, so no value here counts from that. The undoped film may have such a lower form too, whether or not its own record has found one, so this doesn't show that the dopants cause it."}, {"member": "polar orthorhombic (Pca2₁), (100)", "note": "Its record lists doubts. With the dopants in the middle, the bonds of a face's layer change by 0.34 Å, though the film passes our mark, so the values that count from it include that rearrangement.", "r²SCAN+rVV10": -0.464, "r²SCAN": -0.478, "PBEsol": -0.529, "LDA": -0.504, "one-shot HSE06": -0.537}, {"member": "tetragonal (P4₂/nmc), (101)", "note": "Its record lists doubts.", "r²SCAN+rVV10": -0.443, "r²SCAN": -0.444, "PBEsol": -0.406, "LDA": -0.405, "one-shot HSE06": -0.44}], "agreement": {"margin": 0.03, "all methods": {"on_each_member's_sign": {"agree": 3, "disagree": 0}, "on_each_pair's_order": {"agree": 1, "disagree": 0, "too_close_to_tell": 2}}, "r²SCAN against r²SCAN+rVV10": {"on_each_member's_sign": {"agree": 3, "disagree": 0}, "on_each_pair's_order": {"agree": 1, "disagree": 0, "too_close_to_tell": 2}, "mean_difference": 0.0103, "mean_absolute_difference_as_percent_of_the_mean_size": 4.2, "mean_absolute_difference_in_changes_between_members_as_percent_of_their_mean_size": 56.1}, "PBEsol against r²SCAN+rVV10": {"on_each_member's_sign": {"agree": 3, "disagree": 0}, "on_each_pair's_order": {"agree": 1, "disagree": 0, "too_close_to_tell": 2}, "mean_difference": 0.00267, "mean_absolute_difference_as_percent_of_the_mean_size": 9.5, "mean_absolute_difference_in_changes_between_members_as_percent_of_their_mean_size": 95.3}, "LDA against r²SCAN+rVV10": {"on_each_member's_sign": {"agree": 3, "disagree": 0}, "on_each_pair's_order": {"agree": 2, "disagree": 0, "too_close_to_tell": 1}, "mean_difference": -0.0217, "mean_absolute_difference_as_percent_of_the_mean_size": 9.7, "mean_absolute_difference_in_changes_between_members_as_percent_of_their_mean_size": 94.4}, "one-shot HSE06 against r²SCAN+rVV10": {"on_each_member's_sign": {"agree": 3, "disagree": 0}, "on_each_pair's_order": {"agree": 1, "disagree": 0, "too_close_to_tell": 2}, "mean_difference": -0.00933, "mean_absolute_difference_as_percent_of_the_mean_size": 8.1, "mean_absolute_difference_in_changes_between_members_as_percent_of_their_mean_size": 107.5}}}, {"quantity": "the segregation energy from the second to the top layer, in eV for each atom of the first-named dopant", "methods_and_checks": ["Single points, in VASP unless another code is named, on r²SCAN+rVV10 structures that the learned potential PET-MAD searched, at 0 K with static nuclei. One-shot HSE06 is HSE06's energy and levels on r²SCAN+rVV10's orbitals, without self-consistency. Each member is in the lowest form that was found to keep its phase and its dopants' depth, and their sites in those needn't be alike. r²SCAN+rVV10's segregation energies, against 4 estimated from annealed surfaces (Y in ZrO2 and Al2O3, Ca in MgO and Mg in Al2O3): 143% off on average (our mark is 50%), and 3 are too large in size; 4 of 4 have the right sign. This missed our marks. Their trends across dopants, and the solution energies, are unchecked. A search with twice the effort, from another seed, found a lower form, by over 0.05 eV a cell, in 3 of 35 of the dopants' depths that keep their phase."], "members": [{"member": "monoclinic (P2₁/c), (-111)", "note": "Its record lists doubts. With the dopants in the second layer, the O vacancy has ended at or partly at the top face, so the values there include its own segregation.", "r²SCAN+rVV10": -0.424, "r²SCAN": -0.456, "PBEsol": -0.406, "LDA": -0.337, "one-shot HSE06": -0.461}, {"member": "monoclinic (P2₁/c), (001)", "note": "The film leaves its phase with the dopants in the middle, so no value here counts from that. The undoped film may have such a lower form too, whether or not its own record has found one, so this doesn't show that the dopants cause it.", "r²SCAN+rVV10": -0.012, "r²SCAN": 0.06, "PBEsol": 0.035, "LDA": -0.132, "one-shot HSE06": 0.127}, {"member": "polar orthorhombic (Pca2₁), (100)", "note": "Its record lists doubts. With the dopants in the middle, the bonds of a face's layer change by 0.34 Å, though the film passes our mark, so the values that count from it include that rearrangement.", "r²SCAN+rVV10": 0.052, "r²SCAN": 0.12, "PBEsol": 0.167, "LDA": 0.046, "one-shot HSE06": 0.192}, {"member": "tetragonal (P4₂/nmc), (101)", "note": "Its record lists doubts.", "r²SCAN+rVV10": -0.068, "r²SCAN": -0.061, "PBEsol": -0.027, "LDA": -0.018, "one-shot HSE06": -0.065}], "agreement": {"margin": 0.03, "all methods": {"on_each_member's_sign": {"agree": 2, "disagree": 1, "too_close_to_tell": 1}, "on_each_pair's_order": {"agree": 5, "disagree": 1}}, "r²SCAN against r²SCAN+rVV10": {"on_each_member's_sign": {"agree": 3, "disagree": 0, "too_close_to_tell": 1}, "on_each_pair's_order": {"agree": 6, "disagree": 0}, "mean_difference": 0.0287, "mean_absolute_difference_as_percent_of_the_mean_size": 32.2, "mean_absolute_difference_in_changes_between_members_as_percent_of_their_mean_size": 25.1}, "PBEsol against r²SCAN+rVV10": {"on_each_member's_sign": {"agree": 2, "disagree": 0, "too_close_to_tell": 2}, "on_each_pair's_order": {"agree": 6, "disagree": 0}, "mean_difference": 0.0552, "mean_absolute_difference_as_percent_of_the_mean_size": 39.7, "mean_absolute_difference_in_changes_between_members_as_percent_of_their_mean_size": 20.0}, "LDA against r²SCAN+rVV10": {"on_each_member's_sign": {"agree": 2, "disagree": 0, "too_close_to_tell": 2}, "on_each_pair's_order": {"agree": 5, "disagree": 1}, "mean_difference": 0.00275, "mean_absolute_difference_as_percent_of_the_mean_size": 47.3, "mean_absolute_difference_in_changes_between_members_as_percent_of_their_mean_size": 45.6}, "one-shot HSE06 against r²SCAN+rVV10": {"on_each_member's_sign": {"agree": 3, "disagree": 0, "too_close_to_tell": 1}, "on_each_pair's_order": {"agree": 6, "disagree": 0}, "mean_difference": 0.0612, "mean_absolute_difference_as_percent_of_the_mean_size": 57.4, "mean_absolute_difference_in_changes_between_members_as_percent_of_their_mean_size": 44.9}}}, {"quantity": "the solution energy in the middle, against the dopants' and the host's own compounds, in eV for each atom of the first-named dopant", "methods_and_checks": ["Single points, in VASP unless another code is named, on r²SCAN+rVV10 structures that the learned potential PET-MAD searched, at 0 K with static nuclei. One-shot HSE06 is HSE06's energy and levels on r²SCAN+rVV10's orbitals, without self-consistency. Each member is in the lowest form that was found to keep its phase and its dopants' depth, and their sites in those needn't be alike. r²SCAN+rVV10's segregation energies, against 4 estimated from annealed surfaces (Y in ZrO2 and Al2O3, Ca in MgO and Mg in Al2O3): 143% off on average (our mark is 50%), and 3 are too large in size; 4 of 4 have the right sign. This missed our marks. Their trends across dopants, and the solution energies, are unchecked. A search with twice the effort, from another seed, found a lower form, by over 0.05 eV a cell, in 3 of 35 of the dopants' depths that keep their phase."], "members": [{"member": "monoclinic (P2₁/c), (-111)", "note": "Its record lists doubts. With the dopants in the second layer, the O vacancy has ended at or partly at the top face, so the values there include its own segregation.", "r²SCAN+rVV10": 0.68, "r²SCAN": 0.694, "PBEsol": 0.638, "LDA": 0.606, "one-shot HSE06": 0.67}, {"member": "monoclinic (P2₁/c), (001)", "note": "The film leaves its phase with the dopants in the middle, so no value here counts from that. The undoped film may have such a lower form too, whether or not its own record has found one, so this doesn't show that the dopants cause it."}, {"member": "polar orthorhombic (Pca2₁), (001), with 2 × (OH⁻ added on the polarisation's positive face and H⁺ added on its negative one)", "note": "Its record lists doubts. With the dopants in the middle, the bonds of a face's layer change by 0.49 Å, though the film passes our mark, so the values that count from it include that rearrangement. Its top is the polarisation's negative face.", "r²SCAN+rVV10": -0.078, "r²SCAN": -0.103, "PBEsol": -0.15, "LDA": -0.155, "one-shot HSE06": -0.153}, {"member": "polar orthorhombic (Pca2₁), (100)", "note": "Its record lists doubts. With the dopants in the middle, the bonds of a face's layer change by 0.34 Å, though the film passes our mark, so the values that count from it include that rearrangement.", "r²SCAN+rVV10": 0.628, "r²SCAN": 0.635, "PBEsol": 0.516, "LDA": 0.45, "one-shot HSE06": 0.59}, {"member": "tetragonal (P4₂/nmc), (101)", "note": "Its record lists doubts.", "r²SCAN+rVV10": -0.127, "r²SCAN": -0.14, "PBEsol": -0.204, "LDA": -0.218, "one-shot HSE06": -0.198}], "agreement": {"margin": 0.03, "all methods": {"on_each_member's_sign": {"agree": 4, "disagree": 0}, "on_each_pair's_order": {"agree": 6, "disagree": 0}}, "r²SCAN against r²SCAN+rVV10": {"on_each_member's_sign": {"agree": 4, "disagree": 0}, "on_each_pair's_order": {"agree": 6, "disagree": 0}, "mean_difference": -0.00425, "mean_absolute_difference_as_percent_of_the_mean_size": 3.9, "mean_absolute_difference_in_changes_between_members_as_percent_of_their_mean_size": 4.4}, "PBEsol against r²SCAN+rVV10": {"on_each_member's_sign": {"agree": 4, "disagree": 0}, "on_each_pair's_order": {"agree": 6, "disagree": 0}, "mean_difference": -0.0757, "mean_absolute_difference_as_percent_of_the_mean_size": 20.0, "mean_absolute_difference_in_changes_between_members_as_percent_of_their_mean_size": 6.9}, "LDA against r²SCAN+rVV10": {"on_each_member's_sign": {"agree": 4, "disagree": 0}, "on_each_pair's_order": {"agree": 6, "disagree": 0}, "mean_difference": -0.105, "mean_absolute_difference_as_percent_of_the_mean_size": 27.8, "mean_absolute_difference_in_changes_between_members_as_percent_of_their_mean_size": 10.4}, "one-shot HSE06 against r²SCAN+rVV10": {"on_each_member's_sign": {"agree": 4, "disagree": 0}, "on_each_pair's_order": {"agree": 6, "disagree": 0}, "mean_difference": -0.0485, "mean_absolute_difference_as_percent_of_the_mean_size": 12.8, "mean_absolute_difference_in_changes_between_members_as_percent_of_their_mean_size": 7.3}}}, {"quantity": "the solution energy in the top layer, against the dopants' and the host's own compounds, in eV for each atom of the first-named dopant", "methods_and_checks": ["Single points, in VASP unless another code is named, on r²SCAN+rVV10 structures that the learned potential PET-MAD searched, at 0 K with static nuclei. One-shot HSE06 is HSE06's energy and levels on r²SCAN+rVV10's orbitals, without self-consistency. Each member is in the lowest form that was found to keep its phase and its dopants' depth, and their sites in those needn't be alike. r²SCAN+rVV10's segregation energies, against 4 estimated from annealed surfaces (Y in ZrO2 and Al2O3, Ca in MgO and Mg in Al2O3): 143% off on average (our mark is 50%), and 3 are too large in size; 4 of 4 have the right sign. This missed our marks. Their trends across dopants, and the solution energies, are unchecked. A search with twice the effort, from another seed, found a lower form, by over 0.05 eV a cell, in 3 of 35 of the dopants' depths that keep their phase."], "members": [{"member": "monoclinic (P2₁/c), (-111)", "note": "Its record lists doubts. With the dopants in the second layer, the O vacancy has ended at or partly at the top face, so the values there include its own segregation.", "r²SCAN+rVV10": -0.294, "r²SCAN": -0.266, "PBEsol": -0.283, "LDA": -0.345, "one-shot HSE06": -0.299}, {"member": "monoclinic (P2₁/c), (001)", "note": "The film leaves its phase with the dopants in the middle, so no value here counts from that. The undoped film may have such a lower form too, whether or not its own record has found one, so this doesn't show that the dopants cause it.", "r²SCAN+rVV10": -0.078, "r²SCAN": -0.003, "PBEsol": -0.063, "LDA": -0.24, "one-shot HSE06": 0.033}, {"member": "polar orthorhombic (Pca2₁), (001), with 2 × (OH⁻ added on the polarisation's positive face and H⁺ added on its negative one)", "note": "Its record lists doubts. With the dopants in the middle, the bonds of a face's layer change by 0.49 Å, though the film passes our mark, so the values that count from it include that rearrangement. Its top is the polarisation's negative face.", "r²SCAN+rVV10": -0.355, "r²SCAN": -0.302, "PBEsol": -0.368, "LDA": -0.51, "one-shot HSE06": -0.343}, {"member": "polar orthorhombic (Pca2₁), (100)", "note": "Its record lists doubts. With the dopants in the middle, the bonds of a face's layer change by 0.34 Å, though the film passes our mark, so the values that count from it include that rearrangement.", "r²SCAN+rVV10": 0.216, "r²SCAN": 0.277, "PBEsol": 0.155, "LDA": -0.008, "one-shot HSE06": 0.245}, {"member": "tetragonal (P4₂/nmc), (101)", "note": "Its record lists doubts.", "r²SCAN+rVV10": -0.638, "r²SCAN": -0.645, "PBEsol": -0.636, "LDA": -0.641, "one-shot HSE06": -0.702}], "agreement": {"margin": 0.03, "all methods": {"on_each_member's_sign": {"agree": 3, "disagree": 1, "too_close_to_tell": 1}, "on_each_pair's_order": {"agree": 10, "disagree": 0}}, "r²SCAN against r²SCAN+rVV10": {"on_each_member's_sign": {"agree": 4, "disagree": 0, "too_close_to_tell": 1}, "on_each_pair's_order": {"agree": 10, "disagree": 0}, "mean_difference": 0.042, "mean_absolute_difference_as_percent_of_the_mean_size": 14.2, "mean_absolute_difference_in_changes_between_members_as_percent_of_their_mean_size": 9.9}, "PBEsol against r²SCAN+rVV10": {"on_each_member's_sign": {"agree": 5, "disagree": 0}, "on_each_pair's_order": {"agree": 10, "disagree": 0}, "mean_difference": -0.0092, "mean_absolute_difference_as_percent_of_the_mean_size": 6.5, "mean_absolute_difference_in_changes_between_members_as_percent_of_their_mean_size": 8.9}, "LDA against r²SCAN+rVV10": {"on_each_member's_sign": {"agree": 4, "disagree": 0, "too_close_to_tell": 1}, "on_each_pair's_order": {"agree": 10, "disagree": 0}, "mean_difference": -0.119, "mean_absolute_difference_as_percent_of_the_mean_size": 37.6, "mean_absolute_difference_in_changes_between_members_as_percent_of_their_mean_size": 27.9}, "one-shot HSE06 against r²SCAN+rVV10": {"on_each_member's_sign": {"agree": 4, "disagree": 1}, "on_each_pair's_order": {"agree": 10, "disagree": 0}, "mean_difference": 0.0166, "mean_absolute_difference_as_percent_of_the_mean_size": 14.0, "mean_absolute_difference_in_changes_between_members_as_percent_of_their_mean_size": 19.3}}}, {"quantity": "the change in the top's vacuum level over the bottom's, with the dopants in the top layer, in eV", "methods_and_checks": [{"for": ["monoclinic (P2₁/c), (-111)", "monoclinic (P2₁/c), (001)", "polar orthorhombic (Pca2₁), (100)", "tetragonal (P4₂/nmc), (101)"], "about": "Single points, in VASP unless another code is named, on r²SCAN+rVV10 structures that the learned potential PET-MAD searched, at 0 K with static nuclei. One-shot HSE06 is HSE06's energy and levels on r²SCAN+rVV10's orbitals, without self-consistency. Each member is in the lowest form that was found to keep its phase and its dopants' depth, and their sites in those needn't be alike. It hasn't been checked against measurements. A search with twice the effort, from another seed, found a lower form, by over 0.05 eV a cell, in 3 of 35 of the dopants' depths that keep their phase. A doped film often has several nearly tied forms, and which is lowest can change the vacuum's step by 1 eV, or as much as its whole size."}, {"for": ["polar orthorhombic (Pca2₁), (001), with 2 × (OH⁻ added on the polarisation's positive face and H⁺ added on its negative one)"], "about": "Single points, in VASP unless another code is named, on r²SCAN+rVV10 structures that the learned potential PET-MAD searched, at 0 K with static nuclei. One-shot HSE06 is HSE06's energy and levels on r²SCAN+rVV10's orbitals, without self-consistency. Each member is in the lowest form that was found to keep its phase and its dopants' depth, and their sites in those needn't be alike. It hasn't been checked against measurements. A search with twice the effort, from another seed, found a lower form, by over 0.05 eV a cell, in 3 of 35 of the dopants' depths that keep their phase. With hydrogen on the faces, the levels depend on which of several nearly tied arrangements is lowest. In 33 of our first 94 watered films with several forms, those within 0.1 eV of each other differed by over 0.5 eV in the vacuum's step, and by up to 1.9 eV, or 30% of an ionisation energy. A doped film often has several nearly tied forms, and which is lowest can change the vacuum's step by 1 eV, or as much as its whole size."}], "members": [{"member": "monoclinic (P2₁/c), (-111)", "note": "Its record lists doubts. With the dopants in the second layer, the O vacancy has ended at or partly at the top face, so the values there include its own segregation.", "r²SCAN+rVV10": -0.98, "r²SCAN": -0.98, "PBEsol": -0.95, "LDA": -0.94}, {"member": "monoclinic (P2₁/c), (001)", "note": "The film leaves its phase with the dopants in the middle, so no value here counts from that. The undoped film may have such a lower form too, whether or not its own record has found one, so this doesn't show that the dopants cause it. "}, {"member": "polar orthorhombic (Pca2₁), (001), with 2 × (OH⁻ added on the polarisation's positive face and H⁺ added on its negative one)", "note": "Its record lists doubts. With the dopants in the middle, the bonds of a face's layer change by 0.49 Å, though the film passes our mark, so the values that count from it include that rearrangement. Its top is the polarisation's negative face.", "r²SCAN+rVV10": 0.18, "r²SCAN": 0.17, "PBEsol": 0.19, "LDA": 0.22}, {"member": "polar orthorhombic (Pca2₁), (100)", "note": "Its record lists doubts. With the dopants in the middle, the bonds of a face's layer change by 0.34 Å, though the film passes our mark, so the values that count from it include that rearrangement.", "PBEsol": -1.0, "LDA": -0.98}, {"member": "tetragonal (P4₂/nmc), (101)", "note": "Its record lists doubts.", "r²SCAN+rVV10": -0.45, "r²SCAN": -0.45, "PBEsol": -0.46, "LDA": -0.46}]}]}